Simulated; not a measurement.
{"formula": "Cd2CoBr6", "space_group": "P-31m", "property": "band gap", "method": {"name": "HSE06, without phonons or spin–orbit coupling", "program": "dft", "known_error": "In our tests on 44 magnetic insulators of 3d metals, HSE06 missed the measured gap, mostly an edge of absorption, by 0.7 eV on average, and was usually too wide."}, "notes": ["Whether the gap is direct is judged in the zone of the magnetic cell, which is twice as large as the crystal's primitive cell and folds its bands.", "Excitations within a partly filled d shell can absorb light far below this gap.", "The remaining notes are on the crystal's structure and ground state.", "r²SCAN+U+rVV10 can choose the wrong magnetic order, or give one to a crystal that really has none."], "values": {"band_gap_eV": 3.6, "gap_type": "direct", "least_direct_gap_eV": 3.6, "sizes_of_the_largest_moments_within_atomic_spheres_μB": {"Co": 2.69}}, "structure": {"cell": {"a": 6.776, "c": 6.232}, "sites": [["Cd", "2c", "1/3", "2/3", 0], ["Co", "1a", 0, 0, 0], ["Br", "6k", 0.3164, 0, 0.2432]], "relaxed_in": "r²SCAN+U+rVV10 (U = 2.3 eV on Co)", "starting_structure": "a calculated one, made by putting other elements into a structure from the Materials Project or the Crystallography Open Database and relaxing it with the learned potential PET-OMat"}, "ground_state": {"method": "r²SCAN+U+rVV10", "program": "dft", "energy_above_hull_meV_per_atom": 9, "band_gap_eV": 2.75, "magnetic_order": "antiferromagnetic"}, "run_times": {"this_property": ["HSE06 single point with band energies (18 atoms, 18 k-points, bands at 4 k-points, spin-polarised): 1.9 min on 16 vCPUs (Intel Xeon)."]}}